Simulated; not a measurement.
{"material": "amorphous Sb₃₉As₂₂Te₃₉", "family": "selector and phase-change alloys", "design": {"base": "Te", "second": "As", "second_percent": 22, "third": "Sb", "third_percent": 39, "fourth": null, "fourth_percent": 0}, "nominal_atomic_percent": {"As": 22.0, "Sb": 39.0, "Te": 39.0}, "method": "One cell of this glass, which learned potentials quenched from the melt and DFT then relaxed. One cell's values scatter about the glass's. The melts were cooled under a load, which was chosen to bring six trial glasses near their measured densities. So fast a quench leaves more disorder than a real glass has, and the composition may really crystallise or unmix. VASP then calculated the cells in r²SCAN+rVV10 at one k-point, without spin. A cell counts as relaxed if no force is over 0.15 eV/Å. A learned potential proposes how the ions follow a strain or a field, and directions in which it slides are pinned. That can leave one cell's modulus a fifth too high. The moduli are Voigt's averages, an upper bound. Neighbours are counted within 0.4 Å of the sum of their covalent radii but not across four-membered rings, and their means are over the atoms. The mean bond length averages each kind of bond's median. The formation energy is from the elements' crystals and molecules, whose runs had their own cutoff and k-meshes, with no correction. The electrons' responses are plain r²SCAN's. The spectrum is of independent electrons on a finer mesh, with the empty bands raised by HSE06's shift. Tauc's line is fitted where α is 100,000 to 400,000 per cm. The index is at 1550 nm, from that spectrum alone. The index leaves out the defects' absorption, below the Tauc gap or under 0.25 eV in r²SCAN. A nearly gapless cell's index can be a fifth from the others'.", "check_against_measurements": {"summary": "Against measurements on chalcogenide films and glasses, this method's mean error, and its root-mean-square error in a change, were: density 3% low and 4% (32 cases, and 1 with no value); Young's modulus 14% low and 20% (32 cases); index 7% high and 11% (18 cases); dielectric constant κ 4% high and 24% (8 cases, and 2 with no value); Tauc gap 22% low and 29% (27 cases). Over amorphous materials of all sorts, they were 1% high and 2% for 50 bond lengths, and 1% high and 13% for 53 coordination numbers. Between like materials the Tauc gap did no better than predicting no change. There were too few cases to judge dielectric constant κ. No formation energy or thermal conductivity was compared.", "properties": {"density": {"bar": "met", "least_change_taken_as_resolved": "10%"}, "Young's modulus": {"bar": "missed, with an error in a change of 20%, against a bar of 13% and 44% for predicting no change", "least_change_taken_as_resolved": "22%"}, "refractive index": {"bar": "missed, with an error in a change of 11%, against a bar of 3.5% and 22% for predicting no change", "least_change_taken_as_resolved": "13%"}, "mean bond length": {"bar": "missed, with an error in a change of 2.7% among films, against a bar of 2% and 22% for predicting no change", "least_change_taken_as_resolved": "4%"}, "mean coordination number": {"bar": "missed, with an error in a change of 13% (15% among films), against a bar of 10% and 69% for predicting no change", "least_change_taken_as_resolved": "17%"}}, "failed": {"Tauc gap, between like materials": "an error in a change of 29%, against a bar of 9% and 24% for predicting no change"}}, "atoms_in_the_cell": {"As": 22, "Sb": 38, "Te": 38}, "density_g_per_cm3": 5.93, "youngs_modulus_gpa": 29.941, "mean_coordination": 2.898, "mean_bond_length_angstrom": 2.835, "formation_energy_ev_per_atom": 0.056, "bulk_modulus_gpa": 24.637, "shear_modulus_gpa": 11.538, "failures": [], "structure_from_the_learned_potential": {"cubic_cell_side_angstrom": 14.512, "positions_angstrom": {"As": [[1.713, 5.55, 1.344], [4.909, 9.573, 12.579], [12.753, 2.638, 9.828], [4.408, 8.179, 5.924], [11.524, 13.614, 6.804], [10.339, 1.637, 0.253], [8.139, 9.341, 5.556], [10.95, 7.967, 13.343], [14.491, 0.649, 12.694], [10.216, 11.845, 0.335], [8.004, 4.565, 10.027], [11.582, 11.45, 5.538], [1.411, 4.186, 12.086], [8.852, 3.258, 13.549], [9.635, 3.152, 11.224], [13.818, 2.94, 12.06], [7.366, 14.192, 13.3], [1.093, 5.321, 9.975], [8.132, 9.083, 1.24], [2.226, 3.18, 0.879], [3.373, 7.062, 3.916], [14.362, 3.857, 8.392]], "Sb": [[9.134, 11.542, 4.384], [8.777, 6.596, 0.46], [8.337, 7.819, 8.696], [5.135, 7.109, 11.464], [10.682, 10.559, 12.458], [3.591, 5.748, 8.778], [11.298, 5.959, 1.92], [1.26, 12.834, 3.726], [11.854, 12.885, 9.389], [8.591, 14.266, 1.162], [6.421, 2.192, 13.629], [4.652, 8.565, 0.573], [4.261, 0.478, 1.676], [12.172, 9.158, 6.779], [0.145, 6.139, 13.669], [8.801, 5.2, 5.165], [14.409, 1.775, 0.841], [1.07, 6.576, 5.405], [8.907, 0.842, 5.455], [13.692, 10.719, 8.735], [13.116, 11.662, 3.239], [8.065, 6.888, 11.431], [6.338, 1.091, 8.574], [6.719, 8.448, 3.436], [3.313, 12.463, 12.727], [12.43, 3.383, 5.078], [2.327, 10.082, 3.672], [10.407, 9.999, 2.255], [14.416, 7.764, 10.014], [4.525, 4.708, 4.62], [7.615, 11.567, 10.096], [3.57, 12.427, 8.496], [14.129, 0.276, 9.783], [13.968, 1.188, 3.872], [12.657, 12.863, 0.234], [14.044, 0.046, 6.761], [5.888, 10.696, 6.225], [2.455, 1.982, 9.829]], "Te": [[10.641, 7.278, 4.419], [5.654, 12.821, 0.228], [13.073, 6.004, 7.47], [1.611, 13.606, 1.0], [2.365, 8.371, 7.75], [10.281, 9.85, 9.156], [6.853, 2.634, 6.175], [14.306, 5.191, 3.142], [7.1, 5.627, 2.763], [9.945, 5.374, 8.314], [10.139, 3.253, 3.381], [2.564, 4.084, 6.63], [5.2, 11.161, 3.258], [7.716, 13.243, 7.203], [3.237, 0.57, 7.459], [1.984, 9.479, 0.898], [4.653, 5.905, 14.012], [7.466, 10.267, 12.665], [12.616, 4.039, 14.403], [2.739, 0.842, 12.514], [5.781, 9.679, 9.081], [11.666, 14.242, 3.092], [4.973, 3.357, 10.17], [6.053, 6.269, 6.764], [6.847, 2.12, 1.941], [1.747, 8.224, 12.142], [14.057, 8.911, 4.325], [12.075, 6.604, 11.395], [11.388, 0.206, 12.817], [12.78, 8.195, 0.734], [13.45, 11.086, 12.605], [8.857, 0.896, 10.048], [1.584, 11.978, 10.404], [10.88, 2.077, 7.202], [4.742, 13.831, 4.189], [0.803, 12.012, 6.728], [5.314, 13.367, 10.699], [2.646, 2.558, 3.396]]}}, "structure_relaxed_by_dft": {"cubic_cell_side_angstrom": 14.604, "positions_angstrom": {"As": [[1.789, 5.58, 1.388], [4.923, 9.668, 12.663], [12.811, 2.606, 9.706], [4.279, 8.364, 5.947], [11.557, 13.56, 6.935], [10.539, 1.698, 0.156], [8.149, 9.456, 5.585], [10.993, 8.002, 13.559], [14.456, 0.767, 12.725], [10.273, 11.911, 0.366], [8.005, 4.543, 9.989], [11.708, 11.459, 5.59], [1.238, 4.085, 12.07], [9.078, 3.327, 13.523], [9.773, 3.216, 11.15], [13.598, 3.027, 12.035], [7.593, 14.219, 13.369], [0.967, 5.398, 10.037], [8.271, 9.098, 1.225], [2.331, 3.213, 0.927], [3.351, 7.154, 3.917], [14.472, 3.894, 8.408]], "Sb": [[9.215, 11.643, 4.454], [8.947, 6.564, 0.602], [8.399, 7.9, 8.721], [5.095, 7.27, 11.403], [10.78, 10.578, 12.615], [3.511, 5.754, 8.826], [11.427, 6.06, 2.193], [1.297, 12.908, 3.762], [12.138, 12.797, 9.486], [8.735, 14.503, 1.161], [6.68, 2.163, 13.482], [4.696, 8.542, 0.526], [4.388, 0.53, 1.641], [12.288, 9.176, 6.969], [0.183, 6.057, 13.803], [8.78, 5.238, 5.271], [0.006, 1.812, 0.848], [1.071, 6.634, 5.448], [8.774, 0.799, 5.407], [13.962, 10.625, 8.854], [13.224, 11.776, 3.319], [8.013, 6.876, 11.399], [6.326, 1.107, 8.637], [6.791, 8.624, 3.384], [3.331, 12.77, 12.891], [12.417, 3.302, 5.252], [2.212, 10.08, 3.623], [10.5, 10.066, 2.315], [14.149, 7.777, 10.166], [4.548, 4.814, 4.717], [7.621, 11.518, 10.155], [3.546, 12.415, 8.622], [14.319, 0.345, 9.77], [14.015, 1.139, 3.949], [12.737, 12.922, 0.241], [14.068, 14.503, 6.792], [5.822, 10.791, 6.266], [2.414, 2.067, 9.894]], "Te": [[10.541, 7.398, 4.604], [5.759, 12.907, 0.165], [13.122, 6.03, 7.359], [1.844, 13.614, 0.954], [2.351, 8.537, 7.78], [10.511, 9.819, 9.256], [6.756, 2.624, 6.095], [14.53, 5.09, 3.246], [7.091, 5.781, 2.843], [9.973, 5.476, 8.352], [10.19, 3.318, 3.462], [2.531, 4.109, 6.656], [5.238, 11.417, 3.368], [7.719, 13.357, 7.2], [3.38, 0.537, 7.64], [2.053, 9.542, 0.82], [4.583, 5.969, 13.964], [7.525, 10.276, 12.697], [12.866, 4.017, 0.263], [2.778, 0.951, 12.58], [5.673, 9.688, 9.166], [11.71, 14.329, 3.183], [5.019, 3.5, 10.145], [5.974, 6.45, 6.793], [6.963, 2.253, 1.717], [1.631, 8.213, 12.038], [14.166, 8.897, 4.179], [11.919, 6.501, 11.612], [11.528, 0.11, 12.87], [12.86, 8.254, 0.788], [13.558, 11.042, 12.818], [8.906, 0.894, 10.268], [1.569, 12.174, 10.57], [10.737, 2.008, 7.227], [5.154, 14.098, 4.17], [0.842, 12.048, 6.66], [5.446, 13.415, 10.711], [2.785, 2.49, 3.417]]}}, "run_times": ["melt and quench on a learned NEP in LAMMPS, and an anneal on PET-MAD-S 1.6, 6 runs (98 to 102 atoms): 702 to 991 s each on 4 vCPUs (Intel Xeon).", "r²SCAN+rVV10 relaxation in VASP, 6 runs (98 to 102 atoms): 728 to 1,580 s each on 16 vCPUs (AMD EPYC, Intel Xeon).", "r²SCAN response to a field in VASP, 3 runs (98 to 102 atoms): 3,484 to 12,832 s each on 16 vCPUs (AMD EPYC).", "r²SCAN+rVV10 elastic constants in VASP, 6 runs (98 to 102 atoms): 745 to 1,494 s each on 16 vCPUs (AMD EPYC, Intel Xeon).", "HSE06 levels in VASP, 4 runs (98 to 102 atoms): 135 to 227 s each on 16 vCPUs (AMD EPYC, Intel Xeon).", "r²SCAN optical spectrum in VASP, 4 runs (98 to 102 atoms): 370 to 698 s each on 16 vCPUs (AMD EPYC, Intel Xeon).", "r²SCAN+rVV10 force constants in VASP (102 atoms): 664 s on 16 vCPUs (AMD EPYC).", "r²SCAN response to a field in VASP, with no result: 92 s on 16 vCPUs (AMD EPYC)."]}